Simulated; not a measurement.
{"formula": "Cs3PSe4", "space_group": "Pnma", "property": "orbital make-up of the electronic states", "method": {"name": "r²SCAN+rVV10, with Löwdin's projections of the states", "program": "our DFT code", "known_error": "In our tests on 61 crystals, our DFT code and VASP agreed within 0.05 eV on a centre and 1 point on a share nine times in ten, but another choice of orbitals often changes a share by 10 to 60% of itself, and typically moves a centre by 0.1 eV, or by 0.3 for an early metal's d and 0.7 for a metal's p."}, "notes": ["Our DFT code projects the states on free atoms' orbitals, made orthogonal by Löwdin's method, and our own script averages over energy, so counts and shares are approximate.", "A shell's centre is the mean energy of the middle 80% of its filled states, over all its element's atoms, and its marks are the means around their 10% and 90% points. Its count includes its share of the bonds, so a formally empty shell has one too.", "Energies are from the valence-band top, and states are counted down to −17 eV. A shell may have gaps between its marks, so its centre is a mean and needn't be a level. Weight in a distant band can pull a mark far out, and the centre too.", "The shares of the highest filled and the lowest empty state are means over any states that are degenerate with them. Those within 0.3 eV can differ, since a flatter band nearby can outweigh that state.", "The empty d shell of Cs isn't projected on, so the other atoms' shares take in part of that weight.", "These states are calculated without spin–orbit coupling, which would split Cs 5p and Se 4p.", "The remaining notes are on the crystal's structure and ground state.", "The gap in r²SCAN+rVV10 is typically 20 to 30% too narrow, by our tests."], "caution": "Some of these results are doubtful; see the notes after them.", "structure": {"cell": {"a": 9.922, "b": 11.916, "c": 9.902}, "sites": [["Cs", "4c", 0.1582, 0.25, 0.0981], ["Cs", "8d", 0.0336, 0.5381, 0.2967], ["P", "4c", 0.2246, 0.25, 0.5243], ["Se", "4c", 0.0182, 0.25, 0.4374], ["Se", "4c", 0.2158, 0.25, 0.7468], ["Se", "8d", 0.1703, 0.5967, 0.9561]], "relaxed_in": "r²SCAN+rVV10", "starting_structure": "a calculated one from the Materials Project"}, "values": {"filled_shells": {"Cs 5p": {"electrons_per_atom": 6.0, "centre_eV": -7.89, "lower_mark_eV": -8.4, "upper_mark_eV": -7.5}, "P 3p": {"electrons_per_atom": 2.9, "centre_eV": null, "lower_mark_eV": null, "upper_mark_eV": -4.0}, "Se 4p": {"electrons_per_atom": 4.8, "centre_eV": -1.36, "lower_mark_eV": -4.9, "upper_mark_eV": -0.2}}, "shares_within_0.3_eV_of_the_valence_band_top_percent": {"Se 4p": 97, "the rest": 3}, "shares_within_0.3_eV_of_the_conduction_band_bottom_percent": {"Se 4p": 54, "P 3p": 1, "the rest": 45}, "shares_of_the_highest_filled_state_percent": {"Se 4p": 97, "the rest": 2}, "shares_of_the_lowest_empty_state_percent": {"Se 4p": 46, "the rest": 54}}, "ground_state": {"method": "r²SCAN+rVV10", "program": "our DFT code", "energy_above_hull_meV_per_atom": 0, "magnetic_order": "none"}, "notes_on_the_results": {"notes": ["Part of P 3p lies far down, among the s bands, which pull its lower mark down to −12.2 eV, and can pull its centre too, which comes out at −6.08 eV, so neither is given as a value.", "The highest energy at which Cs 5p holds most of the states is −7.19 eV, and the next band begins 2.95 eV above that.", "The rest of the states lies in shells that aren't named, such as most elements' outer s, or in no orbital, as between the atoms. At the conduction-band bottom it is so large that the named shells are a poor description. Most metals' empty p shells aren't projected on, so their neighbours' counts and shares take in part of that weight."]}, "run_times": {"this_property": ["Our DFT code, r²SCAN+rVV10 single point with density of states (32 atoms, 3×3×3 k-mesh, 180-point k-mesh for the density of states): 2.3 min on 16 vCPUs (AMD EPYC)."]}}